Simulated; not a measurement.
{"material": "monolayer Sb₂Te₃ on NiSi₂(111)", "family": "contacts to monolayer semiconductors", "design": {"channel": "Sb2Te3", "contact": "NiSi2", "face": null}, "system": "monolayer Sb₂Te₃ on NiSi₂(111)", "channel": "Sb₂Te₃", "contact": "NiSi₂", "contact_structure": "fluorite", "contact_face": "(111)", "method": "One unstrained sheet on a slab of the contact, relaxed in r²SCAN+rVV10 by our DFT code, with 0.1 eV of Gaussian smearing, from a structure that the learned potential PET-MAD had chosen and relaxed. The free sheet's HSE06 band edges, with spin–orbit shifts from r²SCAN in VASP, are placed by the electrostatic potential at the sheet's innermost atoms. The values are the cells' weighted mean.", "check_against_measurements": {"summary": "Against published spectra of 18 monolayers on clean conductors (such as those of Bruix et al.), hole barriers were 0.20 eV off (root mean square, and 0.64 at worst), and the change from one channel to another 0.13 eV off, while three monolayer transistors' electron barriers (Xing et al. and Liu et al.) were 0.16 to 0.63 eV under the calculated ones. The change from one contact to another is much less sure: in those spectra it was 0.23 eV off, no better than predicting no change (0.20), and in devices, mostly of thicker flakes that were calculated as one sheet, it was 0.34 eV off against 0.42, a gain that rests on one laboratory's series, with only 5 of 14 large calculated changes measured at half their size or more. One more measured contact gave no result, as its relaxation didn't settle. A later comparison, with one spectrum each of MoSSe, WSSe, PtTe₂, phosphorene, arsenene and PbI₂ (such as that of Sakano et al.), was worse: their hole barriers were 0.38 eV off (0.73 for phosphorene), and a change of channel 0.41 eV, against 0.73 for predicting none. Beyond those, only the dichalcogenides of Mo and W, PtSe₂, InSe and GaSe were compared. The other properties, the metallic compounds and most of the other contacts weren't.", "properties": {"electron barrier": {"bar": "missed, with an error of 0.23 eV in a change of contact in spectra, against 0.20 for predicting no change, though it met the bar in devices and, over all the spectra, for a change of channel", "least_change_taken_as_resolved": "0.45 eV"}, "hole barrier": {"bar": "missed, with an error of 0.23 eV in a change of contact in spectra, against 0.20 for predicting no change, though it met the bar in devices and, over all the spectra, for a change of channel", "least_change_taken_as_resolved": "0.45 eV"}}, "failed": {"a barrier's change between two contacts, against spectra": "an error in a change of 0.23 eV, against a bar of 0.40 and 0.20 for predicting no change, though it beat that against devices"}}, "limits": "This is an ideal, clean and static contact to an undoped sheet, unlike a metal that is evaporated straight onto one. The free sheet's edges are moved rigidly, which leaves out the contact's screening of the gap and the mixing of their states. Barriers read from transistors can be far lower. Only pure Fe, Co and Ni have spin, and no charge density wave is looked for, though a contact's free top layer can relax into one. The sheet can shift one thin slab's work function by up to about 0.3 eV.", "caution": "Some of these results are doubtful; see the notes after them.", "definitions": "The electron barrier is the sheet's conduction edge less the Fermi level, and the hole barrier the Fermi level less its valence edge. The spacing is between the two facing planes of atoms. The work of separation parts the two without letting either relax.", "free_sheet": {"structure": "quintuple layer", "lattice_A": [4.263, 4.263], "ionisation_energy_eV": 5.16, "electron_affinity_eV": 4.426}, "values": {"electron_barrier_eV": -0.158, "hole_barrier_eV": 0.892, "work_function_of_slab_underside_eV": 4.609, "vacuum_level_change_on_adding_sheet_eV": -0.25, "rigid_work_of_separation_J_per_m2": 0.535, "spacing_between_outer_planes_A": 2.673}, "cells": [{"contact_thickness": "9 planes", "contact_strains": [-0.0108, -0.0108], "area_A2": 110.19, "weight": 0.5, "values": {"electron_barrier_eV": -0.166, "hole_barrier_eV": 0.9, "work_function_of_slab_underside_eV": 4.607, "vacuum_level_change_on_adding_sheet_eV": -0.255, "rigid_work_of_separation_J_per_m2": 0.528, "spacing_between_outer_planes_A": 2.683}, "largest_force_eV_per_A": 0.013, "structure_from_learned_potential": {"cell_A": [[-2.132, 11.076, 0.0], [-8.527, -7.384, 0.0], [0.0, 0.0, 31.944]], "symbols": ["Sb", "Sb", "Te", "Te", "Te", "Sb", "Sb", "Te", "Te", "Te", "Sb", "Sb", "Te", "Te", "Te", "Sb", "Sb", "Te", "Te", "Te", "Sb", "Sb", "Te", "Te", "Te", "Sb", "Sb", "Te", "Te", "Te", "Sb", "Sb", "Te", "Te", "Te", "Si", "Si", "Si", "Si", "Si", "Si", "Si", "Si", "Si", "Ni", "Ni", "Ni", "Ni", "Ni", "Ni", "Ni", "Ni", "Ni", "Si", "Si", "Si", "Si", "Si", "Si", "Si", "Si", "Si", "Si", "Si", "Si", "Si", "Si", "Si", "Si", "Si", "Si", "Ni", "Ni", "Ni", "Ni", "Ni", "Ni", "Ni", "Ni", "Ni", "Si", "Si", "Si", "Si", "Si", "Si", "Si", "Si", "Si", "Si", "Si", "Si", "Si", "Si", "Si", "Si", "Si", "Si", "Ni", "Ni", "Ni", "Ni", "Ni", "Ni", "Ni", "Ni", "Ni", "Si", "Si", "Si", "Si", "Si", "Si", "Si", "Si", "Si"], "positions_A": [[-8.481, 5.605, 19.252], [-8.525, 8.06, 23.187], [-6.412, 6.842, 21.119], [-8.519, 5.539, 24.944], [-8.556, 8.035, 17.459], [-10.646, 9.262, 19.194], [-10.67, 11.716, 23.182], [-8.52, 10.493, 21.312], [-10.649, 9.259, 24.91], [-10.666, 11.676, 17.438], [-6.396, 9.268, 19.198], [-6.395, 11.7, 23.23], [-4.263, 10.513, 21.181], [-6.412, 9.334, 24.938], [-6.324, 11.838, 17.412], [-8.566, 12.964, 19.253], [-8.533, 15.418, 23.311], [-6.348, 14.212, 21.129], [-8.503, 12.984, 24.938], [-8.505, 15.395, 17.562], [-2.126, 9.247, 19.191], [-2.147, 11.748, 23.232], [-0.004, 10.444, 21.151], [-2.166, 9.236, 24.939], [-2.082, 11.647, 17.42], [-4.25, 12.976, 19.194], [-4.235, 15.411, 23.195], [-2.117, 14.199, 21.284], [-4.2, 12.96, 24.936], [-4.187, 15.464, 17.428], [-6.372, 16.603, 19.261], [-6.353, 19.132, 23.237], [-4.257, 17.896, 21.29], [-6.413, 16.669, 24.934], [-6.513, 19.139, 17.404], [-1.388, 7.389, 14.813], [-4.252, 4.911, 14.762], [-0.732, 3.703, 14.815], [-7.123, 2.467, 14.769], [-3.566, 1.2, 14.794], [-0.014, 0.015, 14.786], [-6.4, -1.249, 14.8], [-4.947, 8.615, 14.793], [-7.819, 6.187, 14.775], [-2.867, 3.23, 13.959], [-5.719, 0.813, 13.964], [-2.131, -0.418, 13.968], [-8.527, -1.653, 13.959], [-4.926, -2.856, 13.954], [-3.514, 6.95, 13.969], [-7.823, -5.305, 13.97], [-6.403, 4.529, 13.956], [-9.264, 2.083, 13.96], [-2.129, 5.294, 13.254], [-5.002, 2.872, 13.25], [-1.416, 1.638, 13.247], [-7.844, 0.416, 13.254], [-4.273, -0.804, 13.246], [-2.846, 9.009, 13.248], [-7.079, -3.269, 13.251], [-5.664, 6.56, 13.252], [-8.526, 4.124, 13.25], [-9.237, 2.051, 11.674], [-3.553, 6.974, 11.674], [-8.527, -1.641, 11.674], [-6.395, 4.513, 11.674], [-2.842, 3.282, 11.674], [-7.816, -5.333, 11.674], [-5.684, 0.82, 11.674], [-2.132, -0.41, 11.674], [-4.974, -2.872, 11.674], [-2.132, 5.333, 10.883], [-4.974, 2.872, 10.883], [-1.421, 1.641, 10.883], [-7.816, 0.41, 10.883], [-4.263, -0.82, 10.883], [-2.842, 9.025, 10.883], [-7.106, -3.282, 10.883], [-5.684, 6.564, 10.883], [-8.527, 4.102, 10.883], [-1.421, 7.384, 10.083], [-4.263, 4.923, 10.083], [-0.711, 3.692, 10.083], [-7.106, 2.461, 10.083], [-3.553, 1.231, 10.083], [0.0, 0.0, 10.083], [-6.395, -1.231, 10.083], [-4.974, 8.615, 10.083], [-7.816, 6.154, 10.083], [-8.527, 4.102, 8.519], [-2.842, 9.025, 8.519], [-7.816, 0.41, 8.519], [-5.684, 6.564, 8.519], [-2.132, 5.333, 8.519], [-7.106, -3.282, 8.519], [-4.974, 2.872, 8.519], [-1.421, 1.641, 8.519], [-4.263, -0.82, 8.519], [-1.421, 7.384, 7.771], [-4.263, 4.923, 7.771], [-0.711, 3.692, 7.771], [-7.106, 2.461, 7.771], [-3.553, 1.231, 7.771], [0.0, 0.0, 7.771], [-6.395, -1.231, 7.771], [-4.974, 8.615, 7.771], [-7.816, 6.154, 7.771], [-9.237, 2.051, 7.0], [-3.553, 6.974, 7.0], [-8.527, -1.641, 7.0], [-6.395, 4.513, 7.0], [-2.842, 3.282, 7.0], [-7.816, -5.333, 7.0], [-5.684, 0.82, 7.0], [-2.132, -0.41, 7.0], [-4.974, -2.872, 7.0]]}, "structure_after_dft": {"cell_A": [[-2.132, 11.076, 0.0], [-8.527, -7.384, 0.0], [0.0, 0.0, 31.944]], "symbols": ["Sb", "Sb", "Te", "Te", "Te", "Sb", "Sb", "Te", "Te", "Te", "Sb", "Sb", "Te", "Te", "Te", "Sb", "Sb", "Te", "Te", "Te", "Sb", "Sb", "Te", "Te", "Te", "Sb", "Sb", "Te", "Te", "Te", "Sb", "Sb", "Te", "Te", "Te", "Si", "Si", "Si", "Si", "Si", "Si", "Si", "Si", "Si", "Ni", "Ni", "Ni", "Ni", "Ni", "Ni", "Ni", "Ni", "Ni", "Si", "Si", "Si", "Si", "Si", "Si", "Si", "Si", "Si", "Si", "Si", "Si", "Si", "Si", "Si", "Si", "Si", "Si", "Ni", "Ni", "Ni", "Ni", "Ni", "Ni", "Ni", "Ni", "Ni", "Si", "Si", "Si", "Si", "Si", "Si", "Si", "Si", "Si", "Si", "Si", "Si", "Si", "Si", "Si", "Si", "Si", "Si", "Ni", "Ni", "Ni", "Ni", "Ni", "Ni", "Ni", "Ni", "Ni", "Si", "Si", "Si", "Si", "Si", "Si", "Si", "Si", "Si"], "positions_A": [[-8.447, 5.633, 19.246], [-8.54, 8.057, 23.165], [-6.403, 6.819, 21.178], [-8.527, 5.528, 24.894], [-8.533, 8.054, 17.388], [-10.644, 9.269, 19.094], [-10.64, 11.713, 23.173], [-8.519, 10.493, 21.274], [-10.655, 9.276, 24.894], [-10.659, 11.691, 17.396], [-6.377, 9.269, 19.166], [-6.416, 11.685, 23.228], [-4.259, 10.513, 21.094], [-6.403, 9.296, 24.902], [-6.38, 11.796, 17.427], [-8.582, 13.001, 19.243], [-8.528, 15.43, 23.2], [-6.366, 14.208, 21.154], [-8.476, 12.971, 24.9], [-8.508, 15.407, 17.507], [-2.128, 9.273, 19.177], [-2.148, 11.774, 23.218], [0.008, 10.48, 21.165], [-2.14, 9.259, 24.901], [-2.074, 11.694, 17.446], [-4.271, 12.963, 19.175], [-4.228, 15.442, 23.178], [-2.126, 14.203, 21.24], [-4.221, 12.974, 24.901], [-4.204, 15.458, 17.386], [-6.383, 16.577, 19.266], [-6.33, 19.122, 23.218], [-4.248, 17.896, 21.248], [-6.415, 16.693, 24.892], [-6.466, 19.119, 17.42], [-1.408, 7.384, 14.76], [-4.249, 4.916, 14.713], [-0.713, 3.694, 14.761], [-7.122, 2.458, 14.729], [-3.554, 1.214, 14.735], [-0.01, 0.004, 14.736], [-6.397, -1.235, 14.77], [-4.958, 8.625, 14.737], [-7.818, 6.179, 14.734], [-2.853, 3.252, 13.954], [-5.702, 0.819, 13.956], [-2.129, -0.412, 13.959], [-8.526, -1.646, 13.956], [-4.943, -2.86, 13.953], [-3.533, 6.964, 13.958], [-7.817, -5.319, 13.959], [-6.396, 4.522, 13.952], [-9.255, 2.07, 13.955], [-2.124, 5.312, 13.259], [-4.987, 2.869, 13.255], [-1.412, 1.64, 13.252], [-7.833, 0.412, 13.261], [-4.269, -0.806, 13.253], [-2.845, 9.017, 13.251], [-7.089, -3.27, 13.261], [-5.673, 6.566, 13.256], [-8.527, 4.114, 13.257], [-9.237, 2.051, 11.688], [-3.553, 6.974, 11.688], [-8.527, -1.641, 11.688], [-6.395, 4.513, 11.688], [-2.842, 3.282, 11.688], [-7.816, -5.333, 11.688], [-5.684, 0.82, 11.688], [-2.132, -0.41, 11.688], [-4.974, -2.872, 11.688], [-2.132, 5.333, 10.877], [-4.974, 2.872, 10.877], [-1.421, 1.641, 10.877], [-7.816, 0.41, 10.877], [-4.263, -0.82, 10.877], [-2.842, 9.025, 10.877], [-7.106, -3.282, 10.877], [-5.684, 6.564, 10.877], [-8.527, 4.102, 10.877], [-1.421, 7.384, 10.098], [-4.263, 4.923, 10.098], [-0.711, 3.692, 10.098], [-7.106, 2.461, 10.098], [-3.553, 1.231, 10.098], [0.0, 0.0, 10.098], [-6.395, -1.231, 10.098], [-4.974, 8.615, 10.098], [-7.816, 6.154, 10.098], [-8.527, 4.102, 8.53], [-2.842, 9.025, 8.53], [-7.816, 0.41, 8.53], [-5.684, 6.564, 8.53], [-2.132, 5.333, 8.53], [-7.106, -3.282, 8.53], [-4.974, 2.872, 8.53], [-1.421, 1.641, 8.53], [-4.263, -0.82, 8.53], [-1.421, 7.384, 7.801], [-4.263, 4.923, 7.801], [-0.711, 3.692, 7.801], [-7.106, 2.461, 7.801], [-3.553, 1.231, 7.801], [0.0, 0.0, 7.801], [-6.395, -1.231, 7.801], [-4.974, 8.615, 7.801], [-7.816, 6.154, 7.801], [-9.237, 2.051, 7.091], [-3.553, 6.974, 7.091], [-8.527, -1.641, 7.091], [-6.395, 4.513, 7.091], [-2.842, 3.282, 7.091], [-7.816, -5.333, 7.091], [-5.684, 0.82, 7.091], [-2.132, -0.41, 7.091], [-4.974, -2.872, 7.091]]}}, {"contact_thickness": "12 planes", "contact_strains": [-0.0108, -0.0108], "area_A2": 110.19, "weight": 0.5, "values": {"electron_barrier_eV": -0.15, "hole_barrier_eV": 0.884, "work_function_of_slab_underside_eV": 4.61, "vacuum_level_change_on_adding_sheet_eV": -0.244, "rigid_work_of_separation_J_per_m2": 0.542, "spacing_between_outer_planes_A": 2.664}, "largest_force_eV_per_A": 0.012, "structure_from_learned_potential": {"cell_A": [[-2.132, 11.076, 0.0], [-8.527, -7.384, 0.0], [0.0, 0.0, 35.07]], "symbols": ["Sb", "Sb", "Te", "Te", "Te", "Sb", "Sb", "Te", "Te", "Te", "Sb", "Sb", "Te", "Te", "Te", "Sb", "Sb", "Te", "Te", "Te", "Sb", "Sb", "Te", "Te", "Te", "Sb", "Sb", "Te", "Te", "Te", "Sb", "Sb", "Te", "Te", "Te", "Si", "Si", "Si", "Si", "Si", "Si", "Si", "Si", "Si", "Ni", "Ni", "Ni", "Ni", "Ni", "Ni", "Ni", "Ni", "Ni", "Si", "Si", "Si", "Si", "Si", "Si", "Si", "Si", "Si", "Si", "Si", "Si", "Si", "Si", "Si", "Si", "Si", "Si", "Ni", "Ni", "Ni", "Ni", "Ni", "Ni", "Ni", "Ni", "Ni", "Si", "Si", "Si", "Si", "Si", "Si", "Si", "Si", "Si", "Si", "Si", "Si", "Si", "Si", "Si", "Si", "Si", "Si", "Ni", "Ni", "Ni", "Ni", "Ni", "Ni", "Ni", "Ni", "Ni", "Si", "Si", "Si", "Si", "Si", "Si", "Si", "Si", "Si", "Si", "Si", "Si", "Si", "Si", "Si", "Si", "Si", "Si", "Ni", "Ni", "Ni", "Ni", "Ni", "Ni", "Ni", "Ni", "Ni", "Si", "Si", "Si", "Si", "Si", "Si", "Si", "Si", "Si"], "positions_A": [[-8.483, 5.605, 22.379], [-8.527, 8.061, 26.314], [-6.415, 6.843, 24.248], [-8.52, 5.54, 28.07], [-8.558, 8.035, 20.589], [-10.647, 9.264, 22.323], [-10.671, 11.716, 26.308], [-8.521, 10.494, 24.437], [-10.65, 9.26, 28.038], [-10.665, 11.677, 20.567], [-6.397, 9.268, 22.325], [-6.396, 11.7, 26.356], [-4.264, 10.514, 24.308], [-6.413, 9.334, 28.064], [-6.326, 11.837, 20.538], [-8.567, 12.965, 22.379], [-8.534, 15.419, 26.437], [-6.349, 14.213, 24.256], [-8.505, 12.985, 28.064], [-8.507, 15.396, 20.69], [-2.126, 9.249, 22.317], [-2.149, 11.748, 26.358], [-0.005, 10.444, 24.278], [-2.166, 9.237, 28.065], [-2.083, 11.649, 20.545], [-4.253, 12.977, 22.32], [-4.236, 15.412, 26.321], [-2.119, 14.2, 24.41], [-4.202, 12.961, 28.062], [-4.192, 15.467, 20.558], [-6.374, 16.604, 22.387], [-6.355, 19.133, 26.364], [-4.258, 17.897, 24.416], [-6.414, 16.67, 28.06], [-6.513, 19.14, 20.53], [-1.39, 7.389, 17.938], [-4.253, 4.911, 17.887], [-0.732, 3.702, 17.94], [-7.123, 2.466, 17.894], [-3.566, 1.2, 17.919], [-0.014, 0.015, 17.912], [-6.4, -1.249, 17.924], [-4.948, 8.614, 17.919], [-7.819, 6.185, 17.899], [-2.867, 3.23, 17.079], [-5.718, 0.812, 17.084], [-2.131, -0.419, 17.089], [-8.527, -1.652, 17.08], [-4.928, -2.857, 17.075], [-3.515, 6.951, 17.089], [-7.823, -5.306, 17.09], [-6.404, 4.528, 17.076], [-9.264, 2.082, 17.081], [-2.129, 5.295, 16.377], [-5.002, 2.871, 16.374], [-1.416, 1.638, 16.372], [-7.844, 0.416, 16.377], [-4.273, -0.804, 16.37], [-2.846, 9.009, 16.372], [-7.08, -3.27, 16.375], [-5.665, 6.559, 16.376], [-8.526, 4.123, 16.374], [-9.237, 2.051, 14.804], [-3.553, 6.974, 14.804], [-8.527, -1.641, 14.804], [-6.395, 4.513, 14.804], [-2.842, 3.282, 14.804], [-7.816, -5.333, 14.804], [-5.684, 0.82, 14.804], [-2.132, -0.41, 14.804], [-4.974, -2.872, 14.804], [-2.132, 5.333, 13.995], [-4.974, 2.872, 13.995], [-1.421, 1.641, 13.995], [-7.816, 0.41, 13.995], [-4.263, -0.82, 13.995], [-2.842, 9.025, 13.995], [-7.106, -3.282, 13.995], [-5.684, 6.564, 13.995], [-8.527, 4.102, 13.995], [-1.421, 7.384, 13.22], [-4.263, 4.923, 13.22], [-0.711, 3.692, 13.22], [-7.106, 2.461, 13.22], [-3.553, 1.231, 13.22], [0.0, 0.0, 13.22], [-6.395, -1.231, 13.22], [-4.974, 8.615, 13.22], [-7.816, 6.154, 13.22], [-8.527, 4.102, 11.671], [-2.842, 9.025, 11.671], [-7.816, 0.41, 11.671], [-5.684, 6.564, 11.671], [-2.132, 5.333, 11.671], [-7.106, -3.282, 11.671], [-4.974, 2.872, 11.671], [-1.421, 1.641, 11.671], [-4.263, -0.82, 11.671], [-1.421, 7.384, 10.897], [-4.263, 4.923, 10.897], [-0.711, 3.692, 10.897], [-7.106, 2.461, 10.897], [-3.553, 1.231, 10.897], [0.0, 0.0, 10.897], [-6.395, -1.231, 10.897], [-4.974, 8.615, 10.897], [-7.816, 6.154, 10.897], [-9.237, 2.051, 10.079], [-3.553, 6.974, 10.079], [-8.527, -1.641, 10.079], [-6.395, 4.513, 10.079], [-2.842, 3.282, 10.079], [-7.816, -5.333, 10.079], [-5.684, 0.82, 10.079], [-2.132, -0.41, 10.079], [-4.974, -2.872, 10.079], [-5.684, -4.923, 8.522], [-8.527, -7.384, 8.522], [-7.106, 2.461, 8.522], [-2.842, -2.461, 8.522], [-1.421, 7.384, 8.522], [-6.395, -1.231, 8.522], [-4.263, 4.923, 8.522], [-9.237, -3.692, 8.522], [-3.553, 1.231, 8.522], [-9.237, 2.051, 7.778], [-3.553, 6.974, 7.778], [-8.527, -1.641, 7.778], [-6.395, 4.513, 7.778], [-2.842, 3.282, 7.778], [-7.816, -5.333, 7.778], [-5.684, 0.82, 7.778], [-2.132, -0.41, 7.778], [-4.974, -2.872, 7.778], [-8.527, 4.102, 7.0], [-2.842, 9.025, 7.0], [-7.816, 0.41, 7.0], [-5.684, 6.564, 7.0], [-2.132, 5.333, 7.0], [-7.106, -3.282, 7.0], [-4.974, 2.872, 7.0], [-1.421, 1.641, 7.0], [-4.263, -0.82, 7.0]]}, "structure_after_dft": {"cell_A": [[-2.132, 11.076, 0.0], [-8.527, -7.384, 0.0], [0.0, 0.0, 35.07]], "symbols": ["Sb", "Sb", "Te", "Te", "Te", "Sb", "Sb", "Te", "Te", "Te", "Sb", "Sb", "Te", "Te", "Te", "Sb", "Sb", "Te", "Te", "Te", "Sb", "Sb", "Te", "Te", "Te", "Sb", "Sb", "Te", "Te", "Te", "Sb", "Sb", "Te", "Te", "Te", "Si", "Si", "Si", "Si", "Si", "Si", "Si", "Si", "Si", "Ni", "Ni", "Ni", "Ni", "Ni", "Ni", "Ni", "Ni", "Ni", "Si", "Si", "Si", "Si", "Si", "Si", "Si", "Si", "Si", "Si", "Si", "Si", "Si", "Si", "Si", "Si", "Si", "Si", "Ni", "Ni", "Ni", "Ni", "Ni", "Ni", "Ni", "Ni", "Ni", "Si", "Si", "Si", "Si", "Si", "Si", "Si", "Si", "Si", "Si", "Si", "Si", "Si", "Si", "Si", "Si", "Si", "Si", "Ni", "Ni", "Ni", "Ni", "Ni", "Ni", "Ni", "Ni", "Ni", "Si", "Si", "Si", "Si", "Si", "Si", "Si", "Si", "Si", "Si", "Si", "Si", "Si", "Si", "Si", "Si", "Si", "Si", "Ni", "Ni", "Ni", "Ni", "Ni", "Ni", "Ni", "Ni", "Ni", "Si", "Si", "Si", "Si", "Si", "Si", "Si", "Si", "Si"], "positions_A": [[-8.447, 5.63, 22.368], [-8.54, 8.058, 26.29], [-6.407, 6.817, 24.305], [-8.531, 5.527, 28.022], [-8.535, 8.048, 20.51], [-10.644, 9.269, 22.217], [-10.644, 11.712, 26.297], [-8.519, 10.491, 24.4], [-10.657, 9.275, 28.016], [-10.655, 11.692, 20.519], [-6.379, 9.265, 22.293], [-6.418, 11.686, 26.355], [-4.26, 10.511, 24.217], [-6.404, 9.297, 28.026], [-6.381, 11.794, 20.552], [-8.583, 12.999, 22.366], [-8.528, 15.431, 26.334], [-6.366, 14.21, 24.279], [-8.477, 12.969, 28.029], [-8.509, 15.404, 20.628], [-2.126, 9.275, 22.306], [-2.148, 11.772, 26.345], [0.008, 10.478, 24.288], [-2.142, 9.257, 28.027], [-2.076, 11.696, 20.571], [-4.275, 12.965, 22.306], [-4.228, 15.439, 26.3], [-2.128, 14.204, 24.365], [-4.22, 12.974, 28.026], [-4.21, 15.462, 20.513], [-6.384, 16.577, 22.39], [-6.332, 19.12, 26.344], [-4.248, 17.897, 24.372], [-6.416, 16.693, 28.02], [-6.468, 19.119, 20.545], [-1.408, 7.383, 17.901], [-4.248, 4.915, 17.86], [-0.711, 3.694, 17.902], [-7.122, 2.458, 17.878], [-3.552, 1.215, 17.872], [-0.009, 0.003, 17.872], [-6.397, -1.234, 17.916], [-4.959, 8.626, 17.874], [-7.817, 6.18, 17.882], [-2.852, 3.252, 17.079], [-5.701, 0.82, 17.082], [-2.128, -0.411, 17.084], [-8.526, -1.646, 17.081], [-4.942, -2.859, 17.077], [-3.533, 6.965, 17.084], [-7.816, -5.319, 17.084], [-6.396, 4.523, 17.077], [-9.255, 2.071, 17.079], [-2.124, 5.312, 16.389], [-4.988, 2.87, 16.387], [-1.411, 1.641, 16.38], [-7.833, 0.412, 16.392], [-4.271, -0.806, 16.382], [-2.844, 9.016, 16.38], [-7.087, -3.27, 16.393], [-5.673, 6.565, 16.388], [-8.525, 4.114, 16.389], [-9.237, 2.051, 14.822], [-3.553, 6.974, 14.822], [-8.527, -1.641, 14.822], [-6.395, 4.513, 14.822], [-2.842, 3.282, 14.822], [-7.816, -5.333, 14.822], [-5.684, 0.82, 14.822], [-2.132, -0.41, 14.822], [-4.974, -2.872, 14.822], [-2.132, 5.333, 14.0], [-4.974, 2.872, 14.0], [-1.421, 1.641, 14.0], [-7.816, 0.41, 14.0], [-4.263, -0.82, 14.0], [-2.842, 9.025, 14.0], [-7.106, -3.282, 14.0], [-5.684, 6.564, 14.0], [-8.527, 4.102, 14.0], [-1.421, 7.384, 13.217], [-4.263, 4.923, 13.217], [-0.711, 3.692, 13.217], [-7.106, 2.461, 13.217], [-3.553, 1.231, 13.217], [0.0, 0.0, 13.217], [-6.395, -1.231, 13.217], [-4.974, 8.615, 13.217], [-7.816, 6.154, 13.217], [-8.527, 4.102, 11.685], [-2.842, 9.025, 11.685], [-7.816, 0.41, 11.685], [-5.684, 6.564, 11.685], [-2.132, 5.333, 11.685], [-7.106, -3.282, 11.685], [-4.974, 2.872, 11.685], [-1.421, 1.641, 11.685], [-4.263, -0.82, 11.685], [-1.421, 7.384, 10.886], [-4.263, 4.923, 10.886], [-0.711, 3.692, 10.886], [-7.106, 2.461, 10.886], [-3.553, 1.231, 10.886], [0.0, 0.0, 10.886], [-6.395, -1.231, 10.886], [-4.974, 8.615, 10.886], [-7.816, 6.154, 10.886], [-9.237, 2.051, 10.083], [-3.553, 6.974, 10.083], [-8.527, -1.641, 10.083], [-6.395, 4.513, 10.083], [-2.842, 3.282, 10.083], [-7.816, -5.333, 10.083], [-5.684, 0.82, 10.083], [-2.132, -0.41, 10.083], [-4.974, -2.872, 10.083], [-5.684, -4.923, 8.522], [-8.527, -7.384, 8.522], [-7.106, 2.461, 8.522], [-2.842, -2.461, 8.522], [-1.421, 7.384, 8.522], [-6.395, -1.231, 8.522], [-4.263, 4.923, 8.522], [-9.237, -3.692, 8.522], [-3.553, 1.231, 8.522], [-9.237, 2.051, 7.804], [-3.553, 6.974, 7.804], [-8.527, -1.641, 7.804], [-6.395, 4.513, 7.804], [-2.842, 3.282, 7.804], [-7.816, -5.333, 7.804], [-5.684, 0.82, 7.804], [-2.132, -0.41, 7.804], [-4.974, -2.872, 7.804], [-8.527, 4.102, 7.068], [-2.842, 9.025, 7.068], [-7.816, 0.41, 7.068], [-5.684, 6.564, 7.068], [-2.132, 5.333, 7.068], [-7.106, -3.282, 7.068], [-4.974, 2.872, 7.068], [-1.421, 1.641, 7.068], [-4.263, -0.82, 7.068]]}}], "notes_on_the_results": {"notes": ["in the slab's own method the sheet's conduction edge lies at +0.07 eV from the Fermi level, so with 0.1 eV of smearing electrons enter that band and hold the Fermi level there; the electron barrier uses HSE06's edge with its spin–orbit shift, which lies at −0.23 eV from that one", "a negative electron barrier means that there is none, and its size is overstated, by up to 0.23 eV, since in the slab's own method, which has no spin–orbit coupling, that band begins to fill so much later"]}, "run_times": ["starting structure from the learned potential PET-MAD, 2 runs (116 to 143 atoms): 31 to 44 s each on 16 vCPUs (Intel Xeon).", "r²SCAN+rVV10 relaxation in our DFT code, 2 runs (116 to 143 atoms): 370 to 461 s each on 60 vCPUs (AMD EPYC).", "r²SCAN+rVV10 single point in our DFT code, 2 runs (116 to 143 atoms): 205 to 295 s each on 60 vCPUs (AMD EPYC).", "r²SCAN+rVV10 single points on the whole and its two parts in our DFT code, 2 runs (116 to 143 atoms): 232 to 379 s each on 60 vCPUs (Intel Xeon)."]}